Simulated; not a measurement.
{"step": "Al(CH3CH(CH2)CH3)3* → Al(CH3CH(CH2)CH3)2* + CH3CH(CH2)CH3*", "covered_by": "Me-amd*, 3 in the cell, or 1.9 a nm²", "abbreviations": {"CH3CH(CH2)CH3": "isobutyl, C4H9", "Me-amd": "N,N'-dimethylacetamidinate, C4H9N2"}, "face": "RuAl(100)", "about": "Part of a network of reactions for the thermal atomic layer deposition of RuAl on itself. The slab was cut from the crystal at rev-vdW-DF2's lattice (a = 2.993 Å), and is 8.8 Å thick, with its lowest 57% of atoms held and Al outermost. In rev-vdW-DF2 it had the lowest surface energy of 8 endings of 5 low-index faces that aren't polar, each in its smallest cell, at chemical potentials midway between those of the film's equilibria with its two neighbouring solids. In rev-vdW-DF2's tests of this slab with Cl, CO and an adatom, a finer k-mesh than the energies' moved an energy of adsorption by up to 0.02 eV (0.9%), a wider cell (where the site was the same) by 0.02 eV (0.9%), and more held layers by 0.02 eV (1.2%), where the percentages are of those energies' mean size.", "method": "Plane-wave PAW DFT in our DFT code. rev-vdW-DF2 made the structures and vibrations, from starts that learned potentials proposed, and r²SCAN+rVV10, optB88-vdW and RPBE are single points on those structures. optB88-vdW is close kin to rev-vdW-DF2, so their agreement shows little. RPBE has no dispersion, so it binds large fragments too weakly, to the slab and to each other. A star marks what is adsorbed. Energies are electronic, with no zero-point energy unless they say so. PET-MAD ran with D3 dispersion. The slab is Al72Ru54, with its lowest 72 atoms held, in a cell of 1.61 nm² by 30 Å, with a dipole correction. Its k-mesh is 2×2 shifted for structures and 3×3 for energies, which are extrapolated from a Gaussian smearing of 0.2 eV. Each energy had a search for lower electronic states. rev-vdW-DF2's also tested for a magnet, and the other methods have spin only where it found one. In a bond or a structure the slab's atoms are marked (s) and the layer's (l), and z is from the slab's highest atom under the layer alone. Atoms count as bonded within 1.22 times the sum of their covalent radii plus 0.1 Å, and hollows of different stacking aren't told apart. Wavenumbers are with the slab held still, so by the reduced mass the stretch of a bond to one of its atoms is too low, by up to about half where that atom is much the lighter. The layer is held still too, so the stretch of a heavy atom's bond to one of its light atoms can be several times too low. The layer's copies are spectators, and whatever the equation names is added to them. Every structure has that same count, which stay whole on the slab but are arranged anew, and its energy is taken against the layer alone, as its own search arranged it, which needn't be the lowest way. What is added can squeeze the spectators into the rest of a small cell, which can cost more than on a wide face at this coverage. Only a metal atom that is added, bare or in a complex, may bond to spectators, and not if one of its ligands is their like. Any other bond to one counts as another species, and so as another step. Whether such a layer would form, or last at a process's temperature, isn't tested here. Each reactant and product is at its lowest found, in a cell of its own with the whole layer. But Al(CH3CH(CH2)CH3)3* was sought by landing the free molecule, so a lower form may lie behind a barrier. A path may pass through such a form, and the values still count from the given one.", "the_layer_alone_in_rev-vdW-DF2": {"copies_by_their_bonds": {"N to 1 Al (×2)": 3}}, "search": "The learned potential PET-MAD began 18 scans and 40 guesses with the bonds half made, tried tops in 160 further arrangements of the spectators, and refined the lowest. A further search put DFT's top on the clean face among the spectators. Another search began from a low pose of Al(CH3CH(CH2)CH3)3* that DFT had relaxed, and DFT also tried pulling that apart. DFT tried only the lowest few paths, and a lower one may exist. Moves between sites, of the spectators too, are taken to be faster than the step.", "known_errors": ["Against 15 barriers of small molecules on Ru, Rh, Ir and NiAl, derived from measurements (three are those of functionals that match molecular beams, one of them RPBE), the mean absolute error was 0.41 eV (46% of the mean size) in rev-vdW-DF2, 0.50 (55%) in r²SCAN+rVV10, 0.35 (39%) in optB88-vdW and 0.16 (18%) in RPBE. On average rev-vdW-DF2 put the 7 from the gas 0.56 eV (77%) too low, the 5 splittings on the surface 0.29 eV (31%) too low and the 3 recombinations 0.28 eV (22%) too high. In rev-vdW-DF2, 29 differences between them of over 0.2 eV (0.87 on average) were 58% off, and 86% had the right sign. So rev-vdW-DF2 missed our pass mark (0.2 eV and 25%, with differences under 50% off and 85% right in sign). RPBE met it. Trends between faces are barely tested. No measured case had a halogen, a precursor or a large ligand, or was on Mo or a silicide.", "In all 26 whole reactions that were checked against tabulated enthalpies (of metal halides, carbonyls and RuO₄), all four methods put the way from the gaseous precursor to the film too far uphill, by a mean 1.6 to 1.9 eV a molecule (47% to 57% of the mean size). Their spread doesn't show this error, and how it's shared among the steps is unknown.", "That check is of clean faces. Among spectators only two values were checked, water's binding among O on Ru and CO's barrier to burning among O on Rh (with 0.44 of a layer, against the measured 0.5), and the mean absolute error was 0.18 eV (20% of the mean size) in rev-vdW-DF2, 0.33 (37%) in r²SCAN+rVV10, 0.18 (21%) in optB88-vdW and 0.27 (30%) in RPBE. These are too few for a pass.", "A lower arrangement may exist. A fragment that is no step's reactant has seldom had such a start.", "Of 161 random states and tops on covered faces, a search twice as long from another seed found one lower by over 0.1 eV for 29 (18%), by 1.12 eV at most, and only a higher one for 25. It found one for 1 of the 2 that had none.", "In 14 random cases with no spin in the narrower cells, VASP's r²SCAN+rVV10 gave the saddles' heights over their two ends within 0.008 eV of this program's on average (1.0% of their mean size), and 0.04 eV at worst."], "outcome": "The top is a saddle that was converged on DFT's forces, with a negative curvature along its mode. DFT relaxations from its two sides gave the structures before and after it. Those could stop at 0.05 eV/Å, so either may be a shelf and no true minimum.", "top_above_the_reactants_eV": {"covered": {"rev-vdW-DF2": 0.61, "r²SCAN+rVV10": 0.8, "optB88-vdW": 0.55, "RPBE": 0.04, "range": "0.76 eV, 152% of their mean size (0.25 eV without RPBE)"}, "clean": {"rev-vdW-DF2": 0.71, "r²SCAN+rVV10": 1.01, "optB88-vdW": 0.62, "RPBE": 0.34}}, "top_above_the_free_molecule_eV": {"covered": {"rev-vdW-DF2": -0.74, "r²SCAN+rVV10": -0.76, "optB88-vdW": -1.08, "RPBE": 2.13, "range": "3.21 eV, 273% of their mean size (0.34 eV without RPBE)", "signs": "differ, but only by RPBE's"}, "clean": {"rev-vdW-DF2": -0.97, "r²SCAN+rVV10": -0.82, "optB88-vdW": -1.16, "RPBE": 0.55}}, "rise_of_the_top_from_the_clean_face_eV": {"rev-vdW-DF2": 0.23, "r²SCAN+rVV10": 0.05, "optB88-vdW": 0.08, "RPBE": 1.59, "range": "1.54 eV, 316% of their mean size (0.18 eV without RPBE)", "signs": "agree"}, "rates": {"about": "By transition-state theory, at kT/h over the highest in free energy of the top and the two sides, with no tunnelling, diffusion or count of equivalent paths. Where two fragments meet, a constant is per site, and is to be multiplied by both coverages. The adsorbate's atoms vibrate harmonically on a rigid slab, with imaginary modes and those under 50 cm⁻¹ raised to that, which understates the entropy of what is loosely bound. They leave out the layer's own vibrations and the entropy of its arrangements. The products apart have no energy here, so no rise to them is counted.", "°C": [200, 300, 400], "forward": {"rev-vdW-DF2_zero_point_change_to_the_top_eV": -0.04, "rev-vdW-DF2_prefactor_over_the_top_at_300_°C_per_s": "2.8e+13", "log10_rate_constant_per_s": {"rev-vdW-DF2": [7.3, 8.4, 9.2], "r²SCAN+rVV10": [5.3, 6.7, 7.8], "optB88-vdW": [7.9, 8.9, 9.6], "RPBE": [13.0, 13.1, 13.1], "range": [7.7, 6.4, 5.3], "range_without_RPBE": [2.6, 2.2, 1.8]}}, "from_the_gas": {"about": "Of an ideal gas that is trapped at every collision, and then either leaves or takes this step, on 15 sites a nm². It assumes a free way to where the path begins, which may be a ready hole in the layer, so the real chance may be orders of magnitude lower.", "collisions_per_site_and_s_at_10_Pa": [5700.0, 5200.0, 4800.0], "log10_chance_per_collision_if_the_way_in_is_free": {"rev-vdW-DF2": [-0.6, -1.7, -2.5], "r²SCAN+rVV10": [-0.4, -1.5, -2.4], "optB88-vdW": [0.0, 0.0, -0.3], "RPBE": [-31.6, -27.4, -24.4], "range": [31.6, 27.4, 24.1], "range_without_RPBE": [0.6, 1.7, 2.2]}}}, "in_rev-vdW-DF2": {"apart": {"Al(CH3CH(CH2)CH3)3*": "Al to 4 Al and 1 Ru; C to 1 Al (×2); H to 1 Al"}, "along_the_path": {"before": {"eV_against_the_top_on_the_structures_mesh": -0.22, "parting_Al1–C15_Å": 1.99, "bonded": "no bond to the slab"}, "top": {"eV_against_the_top_on_the_structures_mesh": 0.0, "parting_Al1–C15_Å": 2.12, "bonded": "Al to 2 Al; C to 1 Al"}, "after": {"eV_against_the_top_on_the_structures_mesh": -0.15, "parting_Al1–C15_Å": 3.13, "bonded": "Al to 1 Al; C to 1 Al"}}, "at_the_top": {"bonds_to_the_slab_Å": {"Al1–Al(s)": [2.77, 3.03], "C15–Al(s)": [2.54]}, "own_bonds_Å": {"Al1–C2": 2.04, "C2–C5": 1.54, "C5–C7": 1.53, "C5–C11": 1.53, "Al1–C15": 2.12, "C15–C18": 1.54, "C18–C20": 1.52, "C18–C24": 1.54, "Al1–C28": 2.04, "C28–C31": 1.55, "C31–C33": 1.53, "C31–C37": 1.53}, "bader_charge_e": -0.59, "bader_charges_e": {"Al1": 1.83, "C2": -0.62, "C5": 0.08, "C7": 0.02, "C11": 0.02, "C15": -0.78, "C18": 0.09, "C20": 0.02, "C24": 0.02, "C28": -0.63, "C31": 0.09, "C33": 0.02, "C37": 0.02}, "work_function_eV": {"the_layer_alone": 2.26, "with_it": 2.66}, "wavenumbers_cm-1": "38 43 65 69 70 75 85 94 101 114 126 135 150 155 162 179 205 209 227 240 247 258 280 287 314 338 340 349 378 385 412 423 448 493 521 532 578 597 642 783 806 811 880 893 895 926 935 936 939 941 956 991 1003 1009 1025 1036 1063 1136 1141 1148 1155 1165 1170 1183 1193 1202 1281 1285 1290 1298 1317 1318 1336 1337 1342 1355 1356 1359 1370 1381 1386 1413 1423 1428 1429 1432 1437 1442 1442 1446 1450 1450 1459 2759 2827 2831 2848 2897 2899 2901 2907 2913 2918 2919 2926 2928 2931 2933 2969 2971 2977 2985 2987 2991 2996 3001 3006 3012 3025 3039", "to_the_nearest_spectators_Å": ["H27–H(l) 1.94", "H25–H(l) 2.06", "H22–H(l) 2.17"], "structure_Å": "Al1 0.00 0.00 2.35; C2 1.60 1.11 2.97; H3 2.12 0.53 3.75; H4 2.35 1.17 2.15; C5 1.39 2.54 3.50; H6 0.65 3.07 2.86; C7 0.85 2.55 4.94; H8 -0.11 2.02 5.04; H9 1.57 2.06 5.61; H10 0.70 3.58 5.30; C11 2.67 3.37 3.46; H12 3.43 2.94 4.15; H13 3.10 3.39 2.45; H14 2.49 4.41 3.78; C15 -1.63 1.35 2.52; H16 -1.56 2.35 2.06; H17 -0.96 1.49 3.40; C18 -3.04 1.17 3.13; H19 -3.74 1.69 2.45; C20 -3.51 -0.27 3.21; H21 -2.93 -0.85 3.95; H22 -4.57 -0.32 3.49; H23 -3.38 -0.78 2.24; C24 -3.14 1.80 4.53; H25 -4.16 1.72 4.94; H26 -2.46 1.29 5.22; H27 -2.87 2.87 4.52; C28 -0.32 -1.76 3.34; H29 -1.34 -2.07 3.06; H30 0.33 -2.46 2.77; C31 -0.09 -2.04 4.85; H32 -0.47 -3.06 5.05; C33 -0.86 -1.10 5.78; H34 -0.56 -0.06 5.62; H35 -0.66 -1.35 6.84; H36 -1.95 -1.17 5.63; C37 1.39 -2.04 5.24; H38 1.97 -2.74 4.64; H39 1.83 -1.03 5.11; H40 1.51 -2.32 6.30; Al(s) -1.75 0.89 0.03; Al(s) 0.37 -1.23 -0.11; H(l) -2.50 4.57 3.67; H(l) -5.75 1.89 3.64; H(l) -5.23 -1.89 2.15"}}, "notes": ["In RPBE the reactant lies above the free molecule at this structure, so barriers and rates from that state mean little there."], "doubts": ["The barrier to getting through the layer from the gas has no estimate here, and may be what limits this step.", "Some of these results are doubtful; see the notes after them."], "notes_on_the_results": {"doubts": ["On a rigid slab the saddle has no imaginary mode, so its lowest one is left out of the rates."]}, "run_times": ["a search for a fragment's layers with the learned potential PET-MAD (246 atoms): 6,100 s on 16 vCPUs (AMD EPYC).", "anneals by molecular dynamics, and relaxations with a learned potential, and not DFT (171 atoms): 100 s on one shared H100.", "relaxations with a learned potential, and not DFT (171 atoms): 1 s on one shared H100.", "rev-vdW-DF2 relaxation of a slab in our DFT code, 4 runs (171 atoms): 250 to 649 s each on 16 vCPUs (AMD EPYC).", "rev-vdW-DF2 single point on a slab in our DFT code, with a search for lower electronic states, 2 runs (171 atoms): 168 to 343 s each on 16 vCPUs (AMD EPYC, Intel Xeon).", "a search for a fragment's poses with the learned potential PET-MAD (166 atoms): 1,411 s on 16 vCPUs (AMD EPYC).", "a search for a step's saddles with the learned potential PET-MAD, 4 runs (166 to 211 atoms): 3,153 to 9,215 s each on 16 vCPUs (AMD EPYC).", "a search for a fragment's poses among spectators with the learned potential PET-MAD (211 atoms): 2,413 s on 16 vCPUs (Intel Xeon).", "rev-vdW-DF2 search for a saddle and its ends in our DFT code, with the learned potential PET-MAD choosing the steps, 3 runs (211 atoms): 1,462 to 18,266 s each on 16 vCPUs (AMD EPYC, Intel Xeon).", "r²SCAN+rVV10 single point on a slab in our DFT code, with a search for lower electronic states (171 atoms): 365 s on 16 vCPUs (AMD EPYC).", "optB88-vdW single point on a slab in our DFT code, with a search for lower electronic states (171 atoms): 138 s on 16 vCPUs (AMD EPYC).", "RPBE single point on a slab in our DFT code, with a search for lower electronic states (171 atoms): 98 s on 16 vCPUs (AMD EPYC).", "rev-vdW-DF2 single point on a slab in our DFT code, with a search for lower electronic states (211 atoms): 251 s on 32 vCPUs (AMD EPYC).", "r²SCAN+rVV10 single point on a slab in our DFT code, with a search for lower electronic states (211 atoms): 240 s on 32 vCPUs (Intel Xeon).", "optB88-vdW single point on a slab in our DFT code, with a search for lower electronic states (211 atoms): 127 s on 32 vCPUs (AMD EPYC).", "RPBE single point on a slab in our DFT code, with a search for lower electronic states (211 atoms): 68 s on 32 vCPUs (AMD EPYC).", "rev-vdW-DF2 force constants of an adsorbate by finite differences in our DFT code, 7 runs (211 atoms): 1,033 to 3,466 s each on 16 vCPUs (AMD EPYC, Intel Xeon)."]}